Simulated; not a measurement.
{"formula": "NaNbO3", "space_group": "Pmn2_1", "property": "refractive index and optical absorption", "method": {"name": "r²SCAN by independent particles, moved to HSE06's gap, without excitons, local fields, phonons or spin–orbit coupling", "program": "dft", "known_error": "In our tests on 54 crystals with direct gaps over 1.2 eV, it missed the refractive index measured below the gap by 3% on average, while Abbe numbers were about a quarter too high, and absorption near the edge was often only half the measured."}, "notes": ["The onsets share the error of HSE06's gap. In our tests on 25 oxides of early transition metals to which it gave 2 to 4 eV, HSE06 missed the measured gap, mostly an edge of absorption, by 0.4 eV on average, and was usually too wide.", "The remaining notes are on the crystal's structure and ground state.", "The gap in r²SCAN is typically 20 to 30% too narrow, by our tests."], "values": {"refractive_index_at_long_wavelengths": 2.16, "electronic_permittivity": 4.67, "refractive_index_at_589_nm": 2.24, "refractive_index_at_589_nm_by_polarisation": {"along a": 2.27, "along b": 2.26, "along c": 2.19}, "birefringence_at_long_wavelengths": 0.068, "birefringence_at_589_nm": 0.085, "abbe_number": 20, "onset_of_direct_absorption_at_1_per_μm_eV": 4.23, "onset_above_band_gap_eV": 0.47, "onset_of_direct_absorption_at_10_per_μm_eV": 4.54, "direct_absorption_at_589_nm_per_μm": 0, "efficiency_of_an_ideal_solar_cell_0.5_μm_thick_by_direct_absorption_percent": 0.0}, "structure": {"cell": {"a": 7.755, "b": 5.549, "c": 5.504}, "sites": [["Na", "2a", 0, 0.2131, 0], ["Na", "2a", 0, 0.7334, 0.4925], ["Nb", "4b", 0.2462, 0.7443, 0.0042], ["O", "2a", 0, 0.2628, 0.5398], ["O", "2a", 0, 0.7667, 0.9089], ["O", "4b", 0.2154, 0.959, 0.2661], ["O", "4b", 0.2165, 0.457, 0.1826]], "relaxed_in": "r²SCAN", "starting_structure": "a calculated one from the Materials Project"}, "ground_state": {"method": "r²SCAN", "program": "dft", "energy_above_hull_meV_per_atom": 0, "magnetic_order": "none"}, "notes_on_the_results": {"notes": ["Every transition is moved up by 0.94 eV, which makes the least direct gap 3.77 eV, as in HSE06. That is also its band gap.", "The transition across r²SCAN's least direct gap, at Γ, is weak: its Kane energy 2|p|²/m is 0.02 eV, as a mean over polarisations (0.05 along a, 0.00 along b and 0.00 along c). The first transition at that point whose mean Kane energy is 1 eV or more lies 0.67 eV higher.", "Direct absorption that is under 1 per μm, but can still matter in a thick piece, begins at the least direct gap of 3.77 eV.", "Some polarisation reaches 1 per μm at 4.10 eV, and at 4.41 eV all of them do, a spread of 0.30 eV. By axis, it is first reached at 4.10 eV along a, 4.25 eV along b and 4.41 eV along c.", "Up to 11 eV, the mean ε₂, smoothed by 0.1 eV, has peaks of 8.5 at 6.7 eV and 4.4 at 10.0 eV."]}, "run_times": {"this_property": ["HSE06 single point (20 atoms, 32 k-points): 21 s on 16 vCPUs (AMD EPYC).", "r²SCAN single point with independent-particle optics (20 atoms, 72 k-points, 36-point k-mesh for the optics, 155 bands, k·p interpolation between the k-points): 93 s on 4 vCPUs (AMD EPYC).", "r²SCAN single point with independent-particle optics (20 atoms, 72 k-points, 1 k-point for the optics, 51 empty bands): 31 s on 4 vCPUs (AMD EPYC).", "Together these used 14 vCPU-minutes."]}}